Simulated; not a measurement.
{"fragment": "C2H4", "formula": "C2H4", "face": "ZrSi₂(021)", "about": "Part of a network of reactions for the thermal atomic layer deposition of ZrSi2 on itself. The slab was cut from the crystal at rev-vdW-DF2's lattice (a = 3.698, b = 14.789, c = 3.674 Å), and is 8.9 Å thick, with its lowest 56% of atoms held and Si outermost. In rev-vdW-DF2 it had the lowest surface energy, by only 2.8%, of 36 endings of 9 low-index faces that aren't polar, each in its smallest cell, at chemical potentials midway between those of the film's equilibria with its two neighbouring solids. In rev-vdW-DF2's tests of this slab with Cl, CO and an adatom, a finer k-mesh than the energies' moved an energy of adsorption by up to 0.02 eV (1.3%), a wider cell (where the site was the same) by 0.03 eV (2.3%), and more held layers by 0.10 eV (7.1%), where the percentages are of those energies' mean size. By rev-vdW-DF2's static energies this ending would take up more Si even at the film's Si-poor limit, so a lone fragment here binds to a face that would probably be partly covered.", "method": "Plane-wave PAW DFT. rev-vdW-DF2 made the structures and vibrations, from starts that learned potentials proposed, and r²SCAN+rVV10, optB88-vdW and RPBE are single points on those structures. optB88-vdW is close kin to rev-vdW-DF2, so their agreement shows little, and RPBE has no dispersion, so it binds large fragments too weakly. A star marks what is adsorbed. Each fragment is alone in its cell on a clean face, where a film that grows is crowded and rough. Energies are electronic, with no zero-point energy unless they say so. The slab is Zr18Si36, with its lowest 30 atoms held, in a cell of 0.92 nm² by 25 Å, with a dipole correction. Its k-mesh is 2×2 shifted for structures and 3×3 for energies, which are extrapolated from a Gaussian smearing of 0.2 eV. Each energy had a search for lower electronic states. rev-vdW-DF2's also tested for a magnet, and the other methods have spin only where it found one. Free molecules and solids were relaxed in rev-vdW-DF2 too, in cells and meshes of their own, and each method has one cutoff for them and the slab. Atoms count as bonded within 1.22 times the sum of their covalent radii plus 0.1 Å, and hollows of different stacking aren't told apart. Wavenumbers are with the slab held still, so by the reduced mass the stretch of a bond to one of its atoms is too low, by up to about half where that atom is much the lighter.", "search": "The learned potential PET-MAD relaxed 40 starts, which were made by docking it at random sites. It then tried 16 changes to the lowest. Another learned potential relaxed 96 more starts. DFT relaxed 4 of the proposed structures.", "known_errors": ["Against 9 binding energies of H, O and small molecules on Ru, Rh and Ir, derived from measurements, the mean absolute error was 0.33 eV (29% of the mean size) in rev-vdW-DF2, 0.49 (43%) in r²SCAN+rVV10, 0.33 (29%) in optB88-vdW and 0.29 (25%) in RPBE. In rev-vdW-DF2, all of them were too strong. RPBE's error is mostly that of NH₃ and two alkanes, which it binds too weakly or not at all. In rev-vdW-DF2, 7 differences between them of over 0.2 eV (0.61 on average) were 25% off, and 100% had the right sign. So rev-vdW-DF2 missed our pass mark (0.2 eV and 25%, with differences under 50% off and 85% right in sign). Trends between faces are barely tested. No measured case had a halogen, a precursor or a large ligand, or was on Mo or a compound.", "A random 75 early fragments were searched again, about three times as hard and from another seed. In rev-vdW-DF2 that found a state over 0.1 eV lower (3% of a mean formation energy) in 6 of them, by at most 0.8 eV. The larger ones among them had had about 50 to 65 starts on PET-MAD, where later ones have 112."], "adsorption_energy_eV": {"reaction": "C2H4(g) → C2H4*", "rev-vdW-DF2": -1.25, "r²SCAN+rVV10": -1.45, "optB88-vdW": -1.18, "RPBE": -0.53, "range": "0.92 eV, 83% of their mean size (0.27 eV without RPBE)", "signs": "agree"}, "formation_energy_eV": {"reaction": "2 CH4(g) → C2H4* + 2 H2(g)", "rev-vdW-DF2": 1.1, "r²SCAN+rVV10": 1.16, "optB88-vdW": 1.14, "RPBE": 1.9, "range": "0.80 eV, 60% of their mean size (0.06 eV without RPBE)", "signs": "agree"}, "desorption": {"about": "Whole, by detailed balance with an ideal gas, assuming that every collision sticks with no barrier, on 15 sites a nm². It may react sooner. The adsorbate's atoms vibrate harmonically on a rigid slab, with imaginary modes and those under 50 cm⁻¹ raised to that, which understates the entropy of what is loosely bound.", "°C": [200, 300, 400], "rev-vdW-DF2_zero_point_change_on_adsorbing_eV": 0.03, "free_energy_of_adsorption_at_10_Pa_eV": {"rev-vdW-DF2": [-0.01, 0.25, 0.5], "r²SCAN+rVV10": [-0.21, 0.04, 0.3], "optB88-vdW": [0.06, 0.32, 0.58], "RPBE": [0.71, 0.97, 1.22]}, "log10_rate_constant_per_s": {"rev-vdW-DF2": [4.1, 6.3, 7.8], "r²SCAN+rVV10": [1.9, 4.5, 6.3], "optB88-vdW": [4.9, 7.0, 8.4], "RPBE": [11.8, 12.7, 13.3], "range": [9.9, 8.2, 7.0], "range_without_RPBE": [3.0, 2.5, 2.1]}}, "in_rev-vdW-DF2": {"bonded": "C to 1 Si (×2)", "bonds_to_the_slab_Å": {"C1–Si(s)": [1.99], "C4–Si(s)": [1.99]}, "own_bonds_Å": {"C1–H2": 1.12, "C1–H3": 1.1, "C1–C4": 1.57, "C4–H5": 1.12, "C4–H6": 1.1}, "bader_charge_e": -1.2, "bader_charges_e": {"C1": -0.6, "H2": -0.04, "H3": 0.04, "C4": -0.6, "H5": -0.04, "H6": 0.04}, "work_function_eV": {"clean": 4.95, "with_it": 4.29}, "largest_move_of_a_slab_atom_Å": 0.24, "wavenumbers_cm-1": "132 156 265 418 558 584 672 876 1011 1109 1136 1161 1371 1384 2702 2716 2950 2966", "poses_and_their_eV_above_it_on_the_structures_mesh": [["C to 1 Si (×2)", 0.0], ["C to 1 Si and 1 Zr; H to 1 Zr; C to 1 Si", 0.02], ["C to 1 Si and 1 Zr (×2); H to 1 Zr", 0.36]], "structure_Å": "C1 0.00 0.00 1.02; H2 -1.07 0.31 1.15; H3 0.20 -0.59 1.93; C4 0.87 1.30 1.02; H5 0.17 2.18 1.13; H6 1.48 1.36 1.93; Si(s) 0.30 -1.25 -0.50; Si(s) 2.14 1.49 -0.50"}, "run_times": ["a search for a fragment's poses with the learned potential PET-MAD (60 atoms): 121 s on 16 vCPUs (Intel Xeon).", "relaxations with a learned potential, and not DFT (60 atoms): 7 s on one shared H100.", "rev-vdW-DF2 relaxation of a slab, 5 runs (54 to 60 atoms): 18 to 93 s each on 16 vCPUs (AMD EPYC, Intel Xeon).", "rev-vdW-DF2 single point on a slab, with a search for lower electronic states, 4 runs (54 to 60 atoms): 11 to 349 s each on 16 vCPUs (AMD EPYC, Intel Xeon).", "r²SCAN+rVV10 single point on a slab, with a search for lower electronic states, 2 runs (54 to 60 atoms): 52 to 105 s each on 16 vCPUs (AMD EPYC, Intel Xeon).", "optB88-vdW single point on a slab, with a search for lower electronic states, 2 runs (54 to 60 atoms): 38 to 50 s each on 16 vCPUs (Intel Xeon).", "RPBE single point on a slab, with a search for lower electronic states, 2 runs (54 to 60 atoms): 16 to 25 s each on 16 vCPUs (AMD EPYC, Intel Xeon).", "rev-vdW-DF2 force constants of an adsorbate by finite differences in the DFT code (60 atoms): 553 s on 16 vCPUs (Intel Xeon)."]}